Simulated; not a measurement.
{"formula": "NaScAs2O7", "space_group": "C2", "property": "elastic stiffness", "method": {"name": "r²SCAN, from the stresses under small strains with the atoms relaxed, at 0 K", "program": "dft", "known_error": "In our tests of r²SCAN on semiconductors and insulators without moments, the bulk modulus was typically 6% from the measured one (167 crystals), and the shear modulus 4%, mostly too high (57)."}, "notes": ["The remaining notes are on the crystal's structure and ground state.", "The gap in r²SCAN is typically 20 to 30% too narrow, by our tests."], "caution": "Some of these results are doubtful; see the notes after them.", "structure": {"cell": {"a": 6.959, "b": 8.74, "c": 4.828, "beta": 101.97}, "sites": [["Na", "2a", 0, 0, 0], ["Sc", "2a", 0, 0.3851, 0], ["As", "4c", 0.2143, 0.7162, 0.414], ["O", "2b", 0, 0.7925, 0.5], ["O", "4c", 0.123, 0.2051, 0.2807], ["O", "4c", 0.1685, 0.5476, 0.2535], ["O", "4c", 0.2384, 0.3531, 0.8039]], "relaxed_in": "r²SCAN", "starting_structure": "a calculated one from the Materials Project"}, "values": {"bulk_modulus_GPa": null, "shear_modulus_GPa": null, "young_modulus_GPa": null, "poisson_ratio": null, "elastically_stable": null, "elastic_constants_GPa": null, "density_g_per_cm3": 3.81}, "ground_state": {"method": "r²SCAN", "program": "dft", "energy_above_hull_meV_per_atom": 0, "magnetic_order": "none"}, "notes_on_the_results": {"notes": ["A strain of about 1% moves atoms by up to 0.19 Å, too far for the stresses to be taken as linear in it, so there are no reliable elastic constants. The crystal is very soft along that motion, or unstable. Atoms of the site Na move furthest, one of them roughly along [10−2], under the strain ε₂ = −1%, ε₄ = +1.5% (x along a and y in the plane of a and b).", "A linear fit to the stresses all the same gives, in GPa, C₁₁ = 162, C₁₂ = 60.4, C₁₃ = 71.8, C₂₂ = 145, C₂₃ = 89.1, C₃₃ = 165, C₄₄ = 44.8, C₅₅ = 63.0, C₆₆ = 32.1, C₁₅ = −12.8, C₂₅ = 18.9, C₃₅ = 13.7, C₄₆ = 6.1 (atoms relaxed under strains of about 1%, x along a and y in the plane of a and b). Hill's mean of those gives a bulk modulus of 101 GPa and a shear modulus of 42.3 GPa. These numbers may be far off, and don't count as results."]}, "run_times": {"this_property": ["r²SCAN relaxation in a fixed cell for the elastic constants, 8 runs (11 atoms, 144 k-points): from 13 s (5 steps) to 32 s (7 steps) on 16 vCPUs (AMD EPYC), summing to 2.9 min."]}}